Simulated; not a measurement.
{"formula": "BaAg2HfF8", "space_group": "P2/m", "property": "lattice thermal conductivity", "of": {"temperature_K": 300}, "method": {"name": "harmonic phonons by finite displacements in r²SCAN", "program": "Our DFT code for the forces and phonopy 4.13 for the interpolation, with our own scripts for the force constants and sums", "known_error": "In our tests of r²SCAN, 11 of 136 crystals with a measured structure had an imaginary mode, and in 7 crystals whose lowest mode was at 20i to 73i cm⁻¹, VASP's lay within 9 cm⁻¹ of it."}, "notes": ["Wavevectors q are in the reciprocal axes of the conventional cell.", "The values leave out spin–orbit coupling.", "The remaining notes are on the crystal's structure and ground state.", "r²SCAN puts Cu's and Ag's filled d levels too high, so such a compound's gap is typically 1 to 2 eV too narrow, and can close."], "caution": "Some of these results are doubtful; see the notes after them.", "structure": {"cell": {"a": 4.454, "b": 7.858, "c": 5.586, "beta": 95.83}, "sites": [["Ag", "2i", 0, 0.2472, 0], ["Ba", "1g", 0.5, 0, 0.5], ["Hf", "1h", 0.5, 0.5, 0.5], ["F", "2m", -0.0207, 0, 0.2459], ["F", "2n", 0.1121, 0.5, 0.2834], ["F", "4o", 0.3922, 0.3061, 0.7121]], "relaxed_in": "r²SCAN", "starting_structure": "a calculated one from the Alexandria database"}, "values": {"conductivity_W_per_m_K": null}, "ground_state": {"method": "r²SCAN", "program": "our DFT code", "energy_above_hull_meV_per_atom": 97, "magnetic_order": "none"}, "notes_on_the_results": {"notes": ["No conductivity was calculated, since the Boltzmann equation needs every phonon to be real.", "There are imaginary modes at 8 of the 8 wavevectors that were calculated. The lowest calculated mode is 72i cm⁻¹ at q = (0, 1/2, 0). It has 82% of its kinetic energy on F and 17% on Hf. F moves furthest. So the crystal would distort at 0 K, unless zero-point motion prevents it. Heat can make such a structure stable, which harmonic phonons can't show."]}, "run_times": {"this_property": ["Our DFT code, r²SCAN single point, 27 runs (12 atoms, 96 k-points): 25 to 29 s each on 4 vCPUs (Intel Xeon), summing to 12 min.", "Our DFT code, r²SCAN single point, 77 runs (24 atoms, 48 k-points): 10 to 21 s each on 16 vCPUs, summing to 19 min.", "Our DFT code, r²SCAN DFPT permittivity and Born charges with their ground state (12 atoms, 84 k-points, further k-points of its own for the field's response): 23 s on 16 vCPUs (AMD EPYC).", "phonopy, phonon spectrum and thermal properties from given force constants (12 atoms): 4 s on 4 vCPUs (AMD EPYC).", "phonopy, phonon density of states from given force constants (12 atoms): 2 s on 4 vCPUs (AMD EPYC).", "Together these used 6.0 vCPU-hours."]}}